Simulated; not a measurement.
{"formula": "AgIn5Se8", "space_group": "P-42m", "property": "Seebeck coefficient against doping and temperature", "of": {"carriers": "electrons"}, "method": {"name": "Boltzmann equation at a constant relaxation time, on HSE06's bands with spin–orbit coupling, as our own script fitted them to its levels and r²SCAN's", "program": "The DFT code and BoltzTraP2 26.3.1", "known_error": "In our tests on 16 doped crystals with gaps under 1 eV in r²SCAN, it missed 66 measured coefficients by 20 μV/K in the median, and nine in ten by under 70. Our checks add no k-points between the lines that a note describes, so a value can occasionally be off by several times what they show, above all where many bands cross near an edge, as in a supercell."}, "notes": ["Each mass is that of one parabolic band with as many electrons and the same conductivity or Seebeck coefficient.", "The values without an axis are for grains of all orientations side by side.", "While one sign of carrier conducts, the coefficient depends on how the relaxation time changes with energy, and not on its length. The second set of values has scattering in proportion to the density of states, which in doped crystals missed measurements by more, nearly always falling short, and sometimes had the wrong sign.", "The highest power factor is sought among the dopings of 10¹⁷ to 10²¹ per cm³ that give the coefficient the carriers' own sign, and leave the Fermi level within 0.5 eV of the gap.", "Doping only moves the Fermi level in the static crystal's bands, which is crude at 10²¹ per cm³. Phonon drag and polarons are left out, and whether the crystal can be so doped or so heated isn't calculated.", "The remaining notes are on the crystal's structure and ground state.", "A real form can lie above another if it is made at high pressure or temperature. DFT can also misrank two forms, as r²SCAN puts rutile above anatase, and hcp Co above bcc.", "r²SCAN+rVV10 puts Cu's and Ag's filled d levels too high, so such a compound's gap is typically 0.6 to 1.1 eV too narrow, and can close."], "caution": "Some of these results are doubtful; see the notes after them.", "values": {"net_doping_per_cm3": [1e+18, 1e+19, 1e+20, 1e+21], "seebeck_coefficient_microvolt_per_K": {"300 K": [-249, -92, -25, null], "600 K": [-340, -160, -51, null], "900 K": [-397, -210, -76, null]}, "seebeck_coefficient_with_scattering_by_density_of_states_microvolt_per_K": {"300 K": [-201, -55, -5, null], "600 K": [-284, -108, -12, null], "900 K": [-335, -149, -22, null]}, "seebeck_coefficient_by_axis_microvolt_per_K": {"a": {"300 K": [-249, -92, -26, null], "600 K": [-341, -160, -51, null], "900 K": [-397, -210, -78, null]}, "c": {"300 K": [-249, -92, -25, null], "600 K": [-340, -160, -49, null], "900 K": [-396, -209, -73, null]}}, "conductivity_over_relaxation_time_1e18_per_ohm_m_s": {"300 K": [0.18, 1.7, 11, null], "600 K": [0.17, 1.6, 11, null], "900 K": [0.15, 1.4, 11, null]}, "conductivity_over_relaxation_time_by_axis_1e18_per_ohm_m_s": {"a": {"300 K": [0.19, 1.7, 12, null], "600 K": [0.17, 1.6, 12, null], "900 K": [0.16, 1.5, 11, null]}, "c": {"300 K": [0.17, 1.5, 10, null], "600 K": [0.15, 1.4, 10, null], "900 K": [0.14, 1.3, 9.8, null]}}, "undoped_seebeck_coefficient_microvolt_per_K": {"600 K": -723, "900 K": -476}, "undoped_seebeck_coefficient_with_scattering_by_density_of_states_microvolt_per_K": {"600 K": -926, "900 K": -599}, "undoped_seebeck_coefficient_by_axis_microvolt_per_K": {"a": {"600 K": -632, "900 K": -411}, "c": {"600 K": -961, "900 K": -646}}, "undoped_conductivity_over_relaxation_time_1e18_per_ohm_m_s": {"600 K": 0.0001, "900 K": 0.0077}, "undoped_conductivity_over_relaxation_time_by_axis_1e18_per_ohm_m_s": {"a": {"600 K": 0.00011, "900 K": 0.0084}, "c": {"600 K": 8.6e-05, "900 K": 0.0064}}, "undoped_carriers_of_each_sign_per_cm3": {"600 K": 550000000000000.0, "900 K": 4.5e+16}, "fermi_level_above_the_conduction_band_bottom_eV": {"300 K": [0.0, 0.1, 0.41, null], "600 K": [-0.07, 0.08, 0.4, null], "900 K": [-0.16, 0.04, 0.39, null]}, "conductivity_mass_in_electron_masses": {"300 K": [0.16, 0.17, 0.25, null], "600 K": [0.17, 0.18, 0.25, null], "900 K": [0.19, 0.19, 0.26, null]}, "seebeck_mass_in_electron_masses": {"300 K": [0.15, 0.15, 0.18, null], "600 K": [0.15, 0.16, 0.18, null], "900 K": [0.16, 0.16, 0.19, null]}, "highest_power_factor_over_relaxation_time_1e10_W_per_m_K2_s": {"300 K": 1.5, "600 K": 4.1, "900 K": 7.3}, "doping_at_that_power_factor_per_cm3": {"300 K": 5e+18, "600 K": 1e+19, "900 K": 3e+19}, "seebeck_coefficient_at_that_power_factor_microvolt_per_K": {"300 K": -134, "600 K": -137, "900 K": -136}, "gap_of_these_bands_eV": 1.18}, "structure": {"cell": {"a": 5.799, "c": 11.761}, "sites": [["Ag", "1a", 0, 0, 0], ["In", "1b", 0.5, 0.5, 0.5], ["In", "4m", 0, 0.5, 0.2453], ["Se", "4n", 0.225, 0.225, 0.3883], ["Se", "4n", 0.2754, 0.2754, 0.8836]], "relaxed_in": "r²SCAN+rVV10", "starting_structure": "a measured one from the Crystallography Open Database"}, "ground_state": {"method": "r²SCAN+rVV10", "program": "dft", "energy_above_hull_meV_per_atom": 6, "magnetic_order": "none"}, "notes_on_the_results": {"notes": ["The bands are r²SCAN's, corrected by a fit to HSE06's own levels at 34 k-points. Near the edges the fit misses a point that is left out of it by about 2 meV, on average.", "The bands have a gap of 1.18 eV, against a gap of 0.67 eV in r²SCAN with spin–orbit coupling.", "Within 0.3 eV of their bottom, the conduction bands have minima at Γ (one valley).", "The sums count the calculated bands' states within 1.2 eV of the band edges, with BoltzTraP2's limit on the Fermi function's argument (fd._FD_XMAX) set to 60. For the second set, our script finds the mean squared velocity at each energy in bins of 0.005 meV, on up to eight randomly shifted k-meshes.", "BoltzTraP2 interpolated the bands from 609 k-points that symmetry leaves distinct, and misses further points near the edges by about 1 meV. The crystal's lattice planes lie up to 11.8 Å apart, so each k-point near a band edge was put on a line of 16 across the zone, at right angles to those planes. As a check, the sums were repeated with lines of half as many, and with a Fourier series that is smoother from one line to the next, each time with other random shifts. That changes the given tables of Seebeck coefficients and conductivities by 1% or less, with a coefficient's size taken as at least 86 μV/K and at most 500.", "The undoped values hang on the gap, and the coefficient above all on the assumption that electrons and holes have the same relaxation time. At 600 and 900 K they hold only for a perfect crystal, since a real one's defects can outnumber so few carriers. At 300 K so few carriers cross the gap that they aren't given.", "A null Seebeck coefficient at one doping is where the Fermi level would lie over 0.5 eV beyond the gap, which wasn't calculated.", "The remaining notes are on the crystal's structure and ground state.", "The crystal lies 6 meV per atom above another structure of this formula, one built by analogy with a form of AgIn₅S₈, in space group F-43m."]}, "run_times": {"this_property": ["r²SCAN single point, 2 runs (14 atoms): 17 s (32 k-points) and 29 s (100 k-points) on 4 vCPUs (AMD EPYC).", "r²SCAN single point with band energies (14 atoms, 64 k-points, bands at 59 k-points): 21 s on 16 vCPUs (AMD EPYC).", "r²SCAN single point with band energies (14 atoms, 64 k-points, bands at 14 k-points): 31 s on 4 vCPUs (AMD EPYC).", "r²SCAN+SOC single point with band energies, 13 runs (14 atoms, 75 k-points): from 23 s (bands at 4 k-points) to 6.3 min (bands at 66 k-points) on 16 vCPUs, summing to 28 min.", "Gaussian-process model of a hybrid's correction to the bands, 3 runs: 2 to 3 s each on 4 vCPUs (AMD EPYC), summing to 8 s.", "HSE06+SOC single point with band energies, 3 runs (14 atoms, 8 k-points, light settings): from 2.2 min (bands at 9 k-points) to 2.5 min (bands at 12 k-points) on 32 vCPUs (AMD EPYC), summing to 7.1 min.", "r²SCAN+SOC single point with band energies (14 atoms, 75 k-points, bands at 13 k-points): 28 s on 16 vCPUs (AMD EPYC).", "BoltzTraP2, band interpolation and Boltzmann transport, 3 runs (14 atoms, 16 bands): from 18 s (340 irreducible k-points) to 21 s (609 irreducible k-points) on 4 vCPUs (AMD EPYC), summing to 59 s.", "BoltzTraP2, band interpolation and search for valleys (14 atoms, 16 bands, 216 irreducible k-points): 5 s on 4 vCPUs (AMD EPYC).", "Together these used 11 vCPU-hours."]}}